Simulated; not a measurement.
{"formula": "Cu3NbSe2S2", "space_group": "Cmm2", "property": "lattice thermal conductivity", "of": {"temperature_K": 300}, "method": {"name": "the phonons' Boltzmann equation with three-phonon, four-phonon and isotope scattering, and wave-like tunnelling between branches, on forces from r²SCAN", "program": "The DFT code, phono3py 4.13 and FourPhonon 1.3, with our own scripts for the force constants", "known_error": "In our test of r²SCAN near 300 K on 44 crystals that are bonded in three dimensions, it lay typically 13% above single crystals' measured values and 50% above polycrystals', and one in ten was off by a factor of 2."}, "notes": ["Se and S are ordered here on sites with like surroundings, over which a real sample may mix them at random. The conductivity is the ordered model's. Scattering by disorder is left out, so the disordered alloy's may be several times lower, above all where it mixes unlike masses.", "The conductivity is a mean over directions, for the perfect lattice as it is at 0 K, whether or not that survives to this temperature.", "The force constants were fitted to the forces in 178 randomly displaced supercells, with Born charges found by perturbation theory with r²SCAN.", "The strongest bonds set the cubic forces' share, which says little of a loosely held atom.", "The carriers' medians are weighted by the heat that each mode carries, and that of the free path needn't be the product of the other two. These medians follow whichever modes still carry the heat, so more scattering can raise them.", "Branches are counted from the lowest at each wavevector.", "The phonons' mesh has 1,386 wavevectors, and a listed mode's share of the heat is that of all its equivalent wavevectors together. The modes nearest Γ also stand for the longer waves that the mesh misses, so their shares, and those of the lowest frequencies, depend on the mesh.", "Tunnelling between branches is in the conductivity, and is left out of the shares of the heat and of the medians.", "The grains' walls are taken to scatter every phonon. The values by axis within one grain include tunnelling.", "An element's sites are numbered in the order in which the structure lists them.", "Wavevectors q are in the reciprocal axes of the conventional cell.", "The remaining notes are on the crystal's structure and ground state.", "r²SCAN puts Cu's and Ag's filled d levels too high, so such a compound's gap is typically 0.6 to 1.1 eV too narrow, and can close."], "structure": {"cell": {"a": 7.763, "b": 8.004, "c": 5.568}, "sites": [["Cu", "2a", 0, 0, 0], ["Cu", "4c", 0.25, 0.25, 0.4815], ["Nb", "2a", 0, 0, 0.4952], ["Se", "4d", 0.2585, 0, 0.7445], ["S", "4e", 0, 0.2344, 0.2519]], "relaxed_in": "r²SCAN", "starting_structure": "a calculated one from the Materials Project"}, "values": {"conductivity_W_per_m_K": 5.2, "conductivity_by_axis_W_per_m_K": {"a": 5.4, "b": 5.0, "c": 5.3}, "isotopically_pure_conductivity_W_per_m_K": 5.3, "conductivity_in_100_nm_grains_W_per_m_K": 2.9, "conductivity_by_axis_within_one_100_nm_grain_W_per_m_K": {"a": 2.9, "b": 2.9, "c": 2.8}, "frequency_below_which_heat_is_carried_in_100_nm_grains_cm-1": {"50%": 48, "90%": 71}, "percent_of_heat_by_the_lowest_three_branches_in_100_nm_grains": 91, "lattice_thermal_diffusivity_mm2_per_s": 2.9, "isochoric_heat_capacity_MJ_per_m3_K": 1.77, "heat_carriers": {"median_free_path_nm": 78, "median_speed_km_per_s": 2.1, "median_lifetime_ps": 33, "percent_of_heat_capacity_that_carries_half_the_heat": 0.94}, "frequency_below_which_heat_is_carried_cm-1": {"50%": 43, "90%": 65}, "percent_of_heat_by_frequency_cm-1": {"0 to 20": 12, "20 to 30": 19, "30 to 40": 14, "40 to 50": 23, "50 to 60": 15, "60 to 70": 10, "70 to 80": 3, "over 80": 3}, "percent_of_heat_by_branch": {"1": 27, "2": 31, "3": 37, "4": 3, "5": 1, "6": 0, "7 to 24": 1}, "modes_that_carry_the_most_heat": [{"branch": 3, "at": "q = (1/9, 0, 1/11)", "equivalent_wavevectors": 4, "frequency_cm-1": 28, "speed_km_per_s": 3.7, "lifetime_ps": 100, "percent_of_heat": 2.9}, {"branch": 3, "at": "q = (1/9, 0, 0)", "equivalent_wavevectors": 2, "frequency_cm-1": 19, "speed_km_per_s": 4.0, "lifetime_ps": 170, "percent_of_heat": 2.8}, {"branch": 3, "at": "q = (0, 0, 1/11)", "equivalent_wavevectors": 2, "frequency_cm-1": 23, "speed_km_per_s": 4.2, "lifetime_ps": 88, "percent_of_heat": 1.9}, {"branch": 3, "at": "q = (1/9, 1/7, 0)", "equivalent_wavevectors": 4, "frequency_cm-1": 32, "speed_km_per_s": 4.0, "lifetime_ps": 48, "percent_of_heat": 1.7}, {"branch": 3, "at": "q = (1/9, 1/7, 1/11)", "equivalent_wavevectors": 8, "frequency_cm-1": 36, "speed_km_per_s": 3.6, "lifetime_ps": 32, "percent_of_heat": 1.6}, {"branch": 3, "at": "q = (0, 1/7, 0)", "equivalent_wavevectors": 2, "frequency_cm-1": 23, "speed_km_per_s": 3.7, "lifetime_ps": 82, "percent_of_heat": 1.6}, {"branch": 2, "at": "q = (1/9, 1/7, 1/11)", "equivalent_wavevectors": 8, "frequency_cm-1": 24, "speed_km_per_s": 2.7, "lifetime_ps": 57, "percent_of_heat": 1.6}, {"branch": 3, "at": "q = (0, 1/7, 1/11)", "equivalent_wavevectors": 4, "frequency_cm-1": 30, "speed_km_per_s": 3.5, "lifetime_ps": 55, "percent_of_heat": 1.5}], "heat_capacity_weighted_anharmonic_linewidth_percent_of_frequency": 2.0, "cubic_forces_at_classical_thermal_displacements_percent_of_harmonic": 19, "four_phonon_percent_of_heat_carrying_phonons_scattering": 11, "tunnelling_percent_of_conductivity": 1}, "ground_state": {"method": "r²SCAN", "program": "dft", "energy_above_hull_meV_per_atom": 0, "magnetic_order": "none"}, "notes_on_the_results": {"notes": ["The conductivity would be 14% higher without four-phonon scattering, and unchanged in the relaxation-time approximation.", "Our own correction for the longest sound waves, which phono3py's mesh samples poorly, gives 10% of the conductivity.", "By the fitted force constants, the lowest optical mode at Γ is 81 cm⁻¹, with 69% of its kinetic energy on Cu (41% on Cu2 and 28% on Cu1) and 27% on Se; and the lowest mode of the waves that double the cell, at the zone-boundary point q = (1, 0, 0), is 42 cm⁻¹, with 58% of its kinetic energy on Cu (58% on Cu2), 32% on Se and 10% on S. A mode can be low because its atoms are heavy, so these shares needn't show which atom is held most loosely.", "A separate calculation of its harmonic spectrum, by frozen waves, found no imaginary mode at its own wavevectors."]}, "run_times": {"this_property": ["Drawing of randomly displaced supercells: 2 s on 4 vCPUs (AMD EPYC).", "r²SCAN single point, 88 runs: from 9 s (40 atoms, 9 k-points) to 25 s (40 atoms, 12 k-points) on 16 vCPUs (AMD EPYC), summing to 19 min.", "r²SCAN single point, 94 runs: from 12 s (24 atoms, 9 k-points) to 41 s (32 atoms, 12 k-points) on 4 vCPUs (AMD EPYC), summing to 42 min.", "r²SCAN DFPT permittivity and Born charges with their ground state (8 atoms, 96 k-points, further k-points of its own for the field's response): 21 s on 16 vCPUs (AMD EPYC).", "phono3py and FourPhonon, phonon Boltzmann transport with three-phonon scattering and randomly sampled four-phonon processes, after a fit of force constants to given forces (8 atoms, 1,386 three-phonon q-points): 12 min on 16 vCPUs (AMD EPYC).", "Together these used 11 vCPU-hours."]}}